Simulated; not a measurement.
{"material": "amorphous SiO₂/largely crystalline HfO₂ with an oxide layer of 50% Mg and 50% W, at 3.6×10¹⁴ cations/cm²", "family": "thinner and thicker dipole layers between amorphous silica and largely crystalline hafnia", "design": {"dopant": "Mg", "codopant": "W", "share": 50, "cations": 4}, "added_cations_1e14_per_cm2": {"Mg": 1.81, "W": 1.81}, "method": "Learned potentials made this structure. NEP89 quenched the two films, and PET-MAD relaxed them, and then, with every mass set to 25 u, melted the middle of the stack at 5000 K, held it at 3200 K for 4.5 ps, cooled it to 1400 K in 9 ps and then to 100 K, and relaxed it. r²SCAN at 500 eV (PAW, Γ point, dipole correction) then relaxed it for up to 12 steps, towards 0.12 eV/Å. Atoms tagged 0 stayed where the potentials put them, and those tagged 2 moved as one body. The undoped stacks' and crystalline oxides' values were calculated beforehand in the DFT code, with the same PAW files. A threshold shift is the vacuum step of a blank, which is the same stack with a layer of HfO₂, less this stack's. The blank's layer has as many cations as this one. What HSE06 adds to the blank is taken from a blank with eight. No cell was tested for whether bonds still join the silica to the hafnia.", "check_against_measurements": "At this dose the method failed its check. With La, Al and Y, mean shifts from the blank were 0.165 V off, where predicting no shift gives 0.166, though the three came out in the measured order. From the stack with no layer, which wasn't the check's zero, they were 0.05 V off. The measured values were interpolated or scaled from other doses, and the other elements and quantities are unchecked at this one. Measured with Mg alone, in other stacks: −0.2 V (Ritzenthaler et al., ICICDT 2015) and −0.5 V (Sato et al., VLSI Symposium 2008), both at unknown doses. No measured shift was compared for W.", "limits": "There is no silicon channel, gate metal or fixed charge, and the layer was put at the interface by hand. The potentials have no explicit long-range electrostatics. PET-MAD's energies favour large dipoles more than r²SCAN's do, so it probably exaggerates differences between layers. The slab's free faces can set its gap. The melt's height is fixed by an assumed volume for each oxide, which the added thickness mostly repeats.", "note": "This is one small glass. Its step scatters from glass to glass by 0.6 to 1.2 V, depending on the layer, so only the mean of many is a prediction. A state's shares are as the DFT code divides it among the atoms, and another division would give other shares.", "zero_of_the_shifts": "The blank only adds HfO₂ to HfO₂, which should shift nothing, yet its vacuum step lies 0.21 ± 0.05 V from that of the stack with no layer, for an unknown cause. So the zero of these shifts is unsure by about that much, and those from the blank were mostly more negative than the measured ones.", "threshold_shift_of_all_cells_V": {"mean": -0.209, "standard_error": 0.069, "cells": 128, "mean_from_the_stack_with_no_layer": 0.004}, "r2SCAN": {"vacuum_step_hafnia_less_silica_eV": -1.919, "slab_gap_eV": 2.459, "highest_filled_state_shares": {"Si": 0.03, "O": 0.96, "Hf": 0.0, "Mg": 0.02, "W": 0.0}, "lowest_empty_state_shares": {"Si": 0.01, "O": 0.4, "Hf": 0.04, "Mg": 0.0, "W": 0.55}, "threshold_shift_V": -0.02, "largest_force_left_eV_per_angstrom": 0.067, "dopants": {"Mg": {"effective_coordination_number": 3.73, "oxygen_bond_angstrom": 1.994, "share_of_its_oxygens_on_Si": 0.67, "share_of_its_oxygens_on_Hf": 0.56}, "W": {"effective_coordination_number": 5.06, "oxygen_bond_angstrom": 1.87, "share_of_its_oxygens_on_Si": 0.27, "share_of_its_oxygens_on_Hf": 0.64}}, "Si_O_Si_bridges": 44, "oxygens_on_one_Si": 9, "O_O_bonds": 0}, "structure_from_the_learned_potentials": {"cell_angstrom": [10.5, 10.5, 28.0], "elements": "Si O O Si O O O O O O O O O O Si O O O O Si O Si O Si O O O Si O O Si O Si Si O O O O O Si O O Si Si Si Si Si O O O O O O Si Si O O O Si Si Si Si O O O O O O Si Si O O O O O Hf O O Hf Hf O O O Hf Hf O Hf O Hf O O Hf O O O O O O O O O O Hf Hf O Hf O Hf Hf Hf O O Hf O O O O O O O O Hf O O O O O O Hf O O Hf O Hf Hf O Hf O Hf Hf Hf O O O O O O O O Mg O W O Mg W O", "tags": "011000001100101101111111010100100110011011101011111001101100001100000110122221121212221222111222221221211121111121112211121121211222111122212122111111111111", "positions_angstrom": [[5.218, 5.362, 8.075], [1.711, 6.373, 11.581], [8.132, 3.888, 9.381], [4.324, 3.213, 6.186], [1.137, 1.319, 6.002], [6.629, 0.207, 6.204], [0.399, 10.289, 8.156], [4.559, 6.758, 7.516], [10.083, 5.771, 10.167], [0.224, 2.964, 15.178], [2.836, 3.386, 5.544], [2.194, 7.564, 6.732], [0.888, 8.218, 9.982], [7.838, 1.337, 8.322], [10.051, 1.482, 11.282], [7.827, 6.586, 9.431], [4.456, 1.588, 6.315], [8.841, 8.937, 9.576], [6.183, 6.94, 11.406], [4.146, 1.66, 13.737], [5.311, 5.253, 9.651], [4.774, 9.514, 9.395], [0.697, 1.972, 10.233], [4.612, 1.526, 10.649], [0.028, 6.51, 5.584], [6.608, 9.669, 14.768], [10.154, 7.907, 7.737], [0.391, 6.98, 10.924], [5.563, 3.87, 5.31], [4.366, 4.037, 7.609], [9.533, 2.879, 14.049], [4.326, 9.26, 6.364], [7.028, 4.199, 6.012], [8.857, 5.362, 9.123], [10.058, 7.72, 12.114], [3.38, 8.829, 8.728], [7.637, 2.713, 6.22], [6.106, 8.6, 9.473], [3.359, 1.933, 9.71], [1.472, 2.885, 6.281], [4.031, 5.277, 11.882], [7.76, 8.754, 11.713], [7.475, 8.03, 10.158], [0.607, 7.782, 6.414], [2.48, 4.969, 11.657], [0.201, 0.11, 6.535], [9.299, 9.167, 12.246], [6.455, 4.364, 11.984], [8.167, 2.117, 14.53], [0.955, 5.667, 15.139], [4.587, 10.379, 10.76], [1.792, 2.91, 7.872], [9.182, 0.542, 6.223], [5.556, 5.446, 11.253], [7.595, 2.342, 9.61], [9.522, 5.233, 7.633], [6.041, 2.15, 10.135], [10.13, 10.368, 11.499], [10.381, 8.952, 8.969], [7.81, 1.194, 6.72], [5.103, 0.162, 6.756], [3.623, 8.076, 7.303], [8.54, 1.786, 10.803], [4.244, 2.034, 12.166], [5.194, 0.178, 8.364], [0.514, 9.245, 5.7], [6.644, 5.122, 7.307], [0.252, 3.848, 5.808], [9.777, 5.136, 6.046], [1.967, 2.732, 9.494], [10.19, 2.249, 12.719], [8.309, 4.967, 5.324], [7.264, 10.111, 19.01], [5.584, 8.458, 20.865], [5.585, 5.738, 20.681], [2.087, 6.993, 22.262], [2.086, 5.739, 20.681], [8.486, 7.152, 17.052], [9.132, 5.89, 18.418], [5.582, 1.738, 22.254], [0.764, 1.267, 17.544], [3.832, 0.444, 22.619], [3.895, 9.636, 19.041], [7.333, 9.575, 21.151], [0.334, 4.33, 21.168], [2.081, 3.213, 20.872], [1.546, 7.566, 16.332], [7.331, 2.885, 22.688], [9.081, 1.738, 22.257], [9.084, 3.216, 20.876], [0.303, 9.753, 19.051], [6.798, 0.966, 15.666], [3.596, 1.62, 18.547], [7.333, 8.139, 22.685], [2.077, 0.489, 20.668], [9.088, 5.744, 20.687], [9.081, 0.491, 20.668], [2.086, 8.46, 20.864], [3.909, 4.423, 19.018], [0.332, 2.884, 22.69], [5.582, 0.487, 20.667], [8.916, 2.217, 18.244], [3.834, 4.328, 21.161], [2.162, 0.212, 18.514], [0.276, 4.335, 18.978], [5.747, 4.001, 18.261], [3.836, 8.141, 22.683], [2.127, 5.25, 18.49], [4.053, 9.43, 15.564], [10.454, 3.03, 17.344], [3.173, 7.637, 15.003], [7.993, 7.098, 14.38], [5.585, 6.991, 22.264], [3.104, 6.399, 17.179], [5.452, 6.556, 14.217], [5.633, 5.148, 16.665], [7.331, 0.443, 22.624], [3.837, 5.696, 22.636], [5.265, 7.967, 16.505], [8.932, 4.404, 13.904], [1.856, 4.251, 13.029], [3.835, 9.576, 21.147], [3.535, 4.938, 15.034], [2.932, 2.428, 14.54], [7.335, 5.696, 22.641], [8.412, 10.498, 16.575], [9.085, 8.462, 20.873], [2.369, 9.439, 16.74], [9.103, 0.318, 18.526], [5.584, 3.212, 20.869], [0.342, 5.697, 22.644], [2.081, 1.738, 22.255], [5.151, 0.178, 16.636], [5.292, 0.568, 18.618], [8.434, 8.796, 15.426], [9.145, 9.621, 13.77], [0.336, 9.578, 21.149], [0.329, 0.443, 22.624], [9.087, 6.994, 22.269], [9.384, 5.955, 15.212], [7.334, 4.33, 21.166], [0.638, 6.683, 17.985], [3.832, 2.885, 22.685], [0.339, 8.14, 22.683], [10.32, 7.91, 15.454], [6.234, 2.224, 17.556], [5.578, 2.147, 14.392], [3.869, 0.094, 13.999], [9.232, 4.687, 16.792], [6.657, 7.699, 13.08], [7.434, 4.716, 18.988], [4.666, 6.452, 15.771], [2.14, 4.123, 10.322], [6.906, 3.446, 13.508], [2.032, 4.052, 14.884], [1.878, 3.935, 16.877]]}, "structure_after_r2SCAN": {"cell_angstrom": [10.5, 10.5, 28.0], "elements": "Si O O Si O O O O O O O O O O Si O O O O Si O Si O Si O O O Si O O Si O Si Si O O O O O Si O O Si Si Si Si Si O O O O O O Si Si O O O Si Si Si Si O O O O O O Si Si O O O O O Hf O O Hf Hf O O O Hf Hf O Hf O Hf O O Hf O O O O O O O O O O Hf Hf O Hf O Hf Hf Hf O O Hf O O O O O O O O Hf O O O O O O Hf O O Hf O Hf Hf O Hf O Hf Hf Hf O O O O O O O O Mg O W O Mg W O", "tags": "011000001100101101111111010100100110011011101011111001101100001100000110122221121212221222111222221221211121111121112211121121211222111122212122111111111111", "positions_angstrom": [[5.218, 5.362, 8.075], [1.752, 6.336, 11.583], [8.171, 3.886, 9.379], [4.324, 3.213, 6.186], [1.137, 1.319, 6.002], [6.629, 0.207, 6.204], [0.399, 10.289, 8.156], [4.559, 6.758, 7.516], [10.147, 5.718, 10.149], [0.538, 2.895, 15.047], [2.836, 3.386, 5.544], [2.194, 7.564, 6.732], [0.936, 8.178, 9.917], [7.838, 1.337, 8.322], [10.172, 1.478, 11.186], [7.887, 6.587, 9.422], [4.456, 1.588, 6.315], [8.864, 8.922, 9.596], [6.389, 6.981, 11.389], [4.423, 1.582, 13.638], [5.385, 5.293, 9.645], [4.792, 9.499, 9.387], [0.792, 2.025, 10.166], [4.687, 1.513, 10.595], [0.028, 6.51, 5.584], [6.838, 9.491, 14.641], [10.154, 7.907, 7.737], [0.456, 6.943, 10.866], [5.563, 3.87, 5.31], [4.366, 4.037, 7.609], [9.813, 2.855, 13.956], [4.326, 9.26, 6.364], [7.028, 4.199, 6.012], [8.892, 5.356, 9.123], [10.116, 7.712, 12.028], [3.38, 8.829, 8.728], [7.637, 2.713, 6.22], [6.122, 8.586, 9.48], [3.439, 1.928, 9.661], [1.472, 2.885, 6.281], [4.161, 5.436, 11.841], [7.846, 8.839, 11.715], [7.483, 8.001, 10.198], [0.607, 7.782, 6.414], [2.644, 5.004, 11.583], [0.201, 0.11, 6.535], [9.423, 9.19, 12.136], [6.58, 4.397, 11.946], [8.446, 2.123, 14.462], [1.338, 5.612, 14.999], [4.621, 10.374, 10.747], [1.792, 2.91, 7.872], [9.182, 0.542, 6.223], [5.696, 5.494, 11.23], [7.658, 2.343, 9.604], [9.522, 5.233, 7.633], [6.116, 2.148, 10.127], [10.265, 10.362, 11.354], [10.381, 8.952, 8.969], [7.81, 1.194, 6.72], [5.103, 0.162, 6.756], [3.623, 8.076, 7.303], [8.639, 1.797, 10.783], [4.361, 2.059, 12.104], [5.194, 0.178, 8.364], [0.514, 9.245, 5.7], [6.644, 5.122, 7.307], [0.252, 3.848, 5.808], [9.777, 5.136, 6.046], [2.072, 2.76, 9.458], [10.403, 2.197, 12.626], [8.309, 4.967, 5.324], [7.735, 9.939, 18.846], [6.047, 8.323, 20.684], [6.048, 5.604, 20.5], [2.55, 6.858, 22.081], [2.549, 5.605, 20.5], [8.922, 7.067, 16.927], [9.563, 5.789, 18.273], [6.045, 1.603, 22.073], [1.21, 1.178, 17.378], [4.295, 0.31, 22.438], [4.346, 9.488, 18.865], [7.796, 9.441, 20.97], [0.797, 4.196, 20.987], [2.544, 3.078, 20.691], [1.976, 7.498, 16.164], [7.793, 2.75, 22.507], [9.544, 1.603, 22.076], [9.546, 3.081, 20.694], [0.77, 9.633, 18.862], [7.122, 0.897, 15.513], [4.088, 1.49, 18.411], [7.796, 8.005, 22.503], [2.54, 0.355, 20.486], [9.55, 5.609, 20.506], [9.543, 0.356, 20.487], [2.548, 8.325, 20.683], [4.338, 4.305, 18.847], [0.794, 2.75, 22.509], [6.045, 0.352, 20.486], [9.347, 2.095, 18.118], [4.296, 4.193, 20.98], [2.624, 0.099, 18.304], [0.71, 4.22, 18.822], [6.175, 3.818, 18.133], [4.298, 8.007, 22.502], [2.558, 5.149, 18.327], [4.578, 9.272, 15.323], [10.851, 2.927, 17.199], [3.623, 7.5, 14.851], [8.367, 7.054, 14.284], [6.047, 6.857, 22.082], [3.522, 6.294, 17.028], [5.876, 6.367, 14.112], [6.016, 4.933, 16.526], [7.793, 0.308, 22.442], [4.3, 5.562, 22.454], [5.719, 7.77, 16.408], [9.24, 4.382, 13.797], [2.136, 4.146, 12.918], [4.297, 9.441, 20.966], [3.909, 4.805, 14.856], [3.217, 2.3, 14.499], [7.798, 5.562, 22.46], [8.738, 10.446, 16.416], [9.548, 8.328, 20.692], [2.858, 9.324, 16.564], [9.556, 0.197, 18.346], [6.047, 3.077, 20.688], [0.805, 5.562, 22.463], [2.543, 1.603, 22.074], [5.501, 0.063, 16.481], [5.748, 0.385, 18.445], [8.818, 8.717, 15.321], [9.388, 9.647, 13.677], [0.798, 9.443, 20.968], [0.792, 0.308, 22.443], [9.55, 6.86, 22.088], [9.779, 5.912, 15.089], [7.796, 4.195, 20.985], [1.068, 6.581, 17.818], [4.294, 2.751, 22.503], [0.801, 8.006, 22.502], [10.721, 7.892, 15.329], [6.686, 2.061, 17.352], [5.877, 2.06, 14.245], [4.218, 0.002, 13.85], [9.666, 4.608, 16.65], [6.938, 7.722, 13.105], [7.866, 4.574, 18.811], [5.076, 6.288, 15.665], [2.325, 4.169, 10.24], [7.158, 3.477, 13.433], [2.384, 3.958, 14.75], [2.26, 3.848, 16.723]]}, "run_times": ["melt and quench of 2 cells with the learned potential PET-MAD, 64 runs (156 atoms): 2,168 to 6,032 s each on 4 vCPUs (AMD EPYC, Intel Xeon).", "r²SCAN relaxation, 128 runs (156 atoms): 76 to 901 s each on 16 vCPUs (AMD EPYC, Intel Xeon).", "HSE06 single point, 4 runs (156 atoms): 387 to 695 s each on 16 vCPUs (AMD EPYC)."]}